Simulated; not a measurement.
{"formula": "LuNiOsSi2", "space_group": "I-4m2", "property": "electric field gradients and quadrupole couplings", "method": {"name": "r²SCAN", "program": "our DFT code", "known_error": "These runs use's own PAW data, which differ from the ground state's."}, "notes": ["The gradients are for atoms at rest. Vzz is the tensor's principal value of largest size. A coupling is the size of eQVzz/h, for the isotope's tabulated quadrupole moment Q (Stone, IAEA, INDC(NDS)-0833, 2021).", "Spin–orbit coupling is left out, which can move the gradients at and beside Lu and Os. In our tests it moved some heavy elements' by next to nothing, and Bi's in Bi₂Se₃ by over half.", "We haven't compared a gradient at Os with measurement, so the known error doesn't cover it."], "caution": "Some of these results are doubtful; see the notes after them.", "values": {"sites": {"Lu": {"Vzz_1e21_V_per_m2": -9.01, "asymmetry": 0.0, "isotope": "175Lu", "quadrupole_coupling_size_MHz": 761, "highest_NQR_line_MHz": 163}, "Ni": {"Vzz_1e21_V_per_m2": -1.98, "asymmetry": 0.0, "isotope": "61Ni", "quadrupole_coupling_size_MHz": 7.77, "highest_NQR_line_MHz": 3.88}, "Os": {"Vzz_1e21_V_per_m2": -7.09, "asymmetry": 0.0, "Vzz_axis": "along c", "isotope": "189Os", "quadrupole_coupling_size_MHz": 147, "highest_NQR_line_MHz": 73.7}, "Si": {"Vzz_1e21_V_per_m2": -2.23, "asymmetry": 0.5}}}, "structure": {"cell": {"a": 3.921, "c": 9.905}, "sites": [["Lu", "2a", 0, 0, 0], ["Ni", "2c", 0, 0.5, 0.25], ["Os", "2d", 0, 0.5, 0.75], ["Si", "4e", 0, 0, 0.3787]], "relaxed_in": "r²SCAN", "starting_structure": "a calculated one, made by putting other elements into a structure from the Materials Project or the Crystallography Open Database and relaxing it with the learned potential PET-OMat"}, "ground_state": {"method": "r²SCAN", "program": "our DFT code", "energy_above_hull_meV_per_atom": 2, "magnetic_order": "none"}, "notes_on_the_results": {"notes": ["By Löwdin's projections in our DFT code, Os's d orbitals hold 7.30 electrons, and dxy + dx²−y² − (dxz + dyz)/2 − dz² is −0.06, with z along the axis of Vzz. These counts move charge from anions to cations, so they compare only between sites with like neighbours, and to about 0.03 electron. A positive imbalance makes Vzz more positive, but uneven p orbitals, which aren't counted, often outweigh it.", "The gradient at Ni is less sure than the known error says. In our repeats of gradients over 0.3 × 10²¹ V/m² that passed our other checks, our DFT code's and VASP's sizes differed by over a quarter at 17 of 48 sites of Ni, against 4% of the sites of most other elements.", "At Lu, Ni and Si, a coarser mesh of k-points may change the gradient by up to a quarter, or by 0.04 × 10²¹ V/m² where it is small."]}, "run_times": {"this_property": ["Our DFT code, r²SCAN single point with electric field gradients (5 atoms, 5,400 k-points): 28 s on 4 vCPUs (Intel Xeon).", "Our DFT code, r²SCAN single point with electric field gradients on a coarser k-mesh as a check (5 atoms, 3,087 k-points): 43 s on 4 vCPUs (Intel Xeon).", "Our DFT code, r²SCAN single point (5 atoms, 1,125 k-points): 26 s on 4 vCPUs (Intel Xeon).", "Together these used 6.5 vCPU-minutes."]}}